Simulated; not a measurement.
{"formula": "C16H6Cl14Si2", "space_group": "P-1", "property": "electric field gradients and quadrupole couplings", "method": {"name": "r²SCAN+rVV10", "program": "dft", "known_error": "In our tests on 74 crystals, 83 quadrupole couplings of various elements lay typically 10% from the measured ones, and within 25% four times in five, though small ones can be far off."}, "notes": ["The gradients are for atoms at rest. Vzz is the tensor's principal value of largest size. A coupling is the size of eQVzz/h, for the isotope's tabulated quadrupole moment Q (Stone, IAEA, INDC(NDS)-0833, 2021). A site's number counts its element's sites in the structure's order.", "Our tests had no ²H. Where water or a CH₃, NH₃ or NH₄ group turns, a measured coupling is an average, and can be far smaller.", "The remaining notes are on the crystal's structure and ground state.", "In a crystal of molecules, the gap in r²SCAN+rVV10 was typically 35 to 45% narrower than by G₀W₀ in our tests."], "caution": "Some of these results are doubtful; see the notes after them.", "structure": {"cell": {"a": 8.617, "b": 12.001, "c": 13.23, "alpha": 81.29, "beta": 83.95, "gamma": 76.75}, "sites": [["Si", "2i", 0.0592, 0.271, 0.0319], ["Si", "2i", 0.1097, 0.7626, 0.2939], ["C", "2i", 0.0401, 0.3047, 0.7533], ["C", "2i", 0.1185, 0.5638, 0.663], ["C", "2i", 0.1493, 0.2123, 0.8264], ["C", "2i", 0.1569, 0.3474, 0.6645], ["C", "2i", 0.1676, 0.6613, 0.6828], ["C", "2i", 0.1992, 0.2618, 0.916], ["C", "2i", 0.2126, 0.4529, 0.6847], ["C", "2i", 0.2902, 0.1692, 0.7541], ["C", "2i", 0.2921, 0.2433, 0.6628], ["C", "2i", 0.3097, 0.648, 0.7303], ["C", "2i", 0.3568, 0.4418, 0.7276], ["C", "2i", 0.4034, 0.537, 0.752], ["C", "2i", 0.408, 0.0694, 0.7692], ["C", "2i", 0.4103, 0.2186, 0.5851], ["C", "2i", 0.4747, 0.8849, 0.4027], ["C", "2i", 0.4744, 0.9589, 0.3098], ["H", "2i", 0.0282, 0.6237, 0.2071], ["H", "2i", 0.0927, 0.1403, 0.8585], ["H", "2i", 0.1011, 0.3693, 0.5915], ["H", "2i", 0.2249, 0.3473, 0.8908], ["H", "2i", 0.3099, 0.2062, 0.9443], ["H", "2i", 0.4344, 0.3576, 0.7443], ["Cl", "2i", 0.0031, 0.0923, 0.6437], ["Cl", "2i", 0.0167, 0.1118, 0.0854], ["Cl", "2i", 0.0531, 0.7961, 0.6509], ["Cl", "2i", 0.0636, 0.4182, 0.3864], ["Cl", "2i", 0.1549, 0.6169, 0.9934], ["Cl", "2i", 0.1641, 0.3288, 0.1385], ["Cl", "2i", 0.2435, 0.6547, 0.4018], ["Cl", "2i", 0.2595, 0.8097, 0.1726], ["Cl", "2i", 0.3301, 0.0827, 0.2933], ["Cl", "2i", 0.3361, 0.9211, 0.5012], ["Cl", "2i", 0.3655, 0.7643, 0.7635], ["Cl", "2i", 0.4073, 0.9815, 0.885], ["Cl", "2i", 0.4148, 0.3151, 0.4752], ["Cl", "2i", 0.4226, 0.4841, 0.1878]], "relaxed_in": "r²SCAN+rVV10", "starting_structure": "a measured one from the Crystallography Open Database"}, "values": {"sites": {"Si1": {"Vzz_1e21_V_per_m2": -5.4, "asymmetry": 0.11}, "Si2": {"Vzz_1e21_V_per_m2": -5.21, "asymmetry": 0.06}, "C1": {"Vzz_1e21_V_per_m2": -1.15, "asymmetry": 0.9}, "C2": {"Vzz_1e21_V_per_m2": 2.69, "asymmetry": 0.9}, "C3": {"Vzz_1e21_V_per_m2": -1.17, "asymmetry": 0.27}, "C4": {"Vzz_1e21_V_per_m2": -1.4, "asymmetry": 0.28}, "C5": {"Vzz_1e21_V_per_m2": 2.41, "asymmetry": 0.91}, "C6": {"Vzz_1e21_V_per_m2": 1.0, "asymmetry": 0.53}, "C7": {"Vzz_1e21_V_per_m2": 1.99, "asymmetry": 0.45}, "C8": {"Vzz_1e21_V_per_m2": 2.06, "asymmetry": 0.33}, "C9": {"Vzz_1e21_V_per_m2": 1.88, "asymmetry": 0.4}, "C10": {"Vzz_1e21_V_per_m2": 2.33, "asymmetry": 0.92}, "C11": {"Vzz_1e21_V_per_m2": 2.2, "asymmetry": 0.23}, "C12": {"Vzz_1e21_V_per_m2": -2.83, "asymmetry": 0.91}, "C13": {"Vzz_1e21_V_per_m2": 2.86, "asymmetry": 0.85}, "C14": {"Vzz_1e21_V_per_m2": 2.74, "asymmetry": 0.95}, "C15": {"Vzz_1e21_V_per_m2": 2.42, "asymmetry": 0.81}, "C16": {"Vzz_1e21_V_per_m2": 2.31, "asymmetry": 0.87}, "H1": {"Vzz_1e21_V_per_m2": 2.69, "asymmetry": 0.02, "isotope": "2H", "quadrupole_coupling_size_MHz": 0.186, "highest_NQR_line_MHz": 0.14}, "H2": {"Vzz_1e21_V_per_m2": 2.59, "asymmetry": 0.02, "isotope": "2H", "quadrupole_coupling_size_MHz": 0.179, "highest_NQR_line_MHz": 0.135}, "H3": {"Vzz_1e21_V_per_m2": 2.62, "asymmetry": 0.03, "isotope": "2H", "quadrupole_coupling_size_MHz": 0.181, "highest_NQR_line_MHz": 0.137}, "H4": {"Vzz_1e21_V_per_m2": 2.74, "asymmetry": 0.05, "isotope": "2H", "quadrupole_coupling_size_MHz": 0.189, "highest_NQR_line_MHz": 0.144}, "H5": {"Vzz_1e21_V_per_m2": 2.7, "asymmetry": 0.05, "isotope": "2H", "quadrupole_coupling_size_MHz": 0.187, "highest_NQR_line_MHz": 0.142}, "H6": {"Vzz_1e21_V_per_m2": 2.84, "asymmetry": 0.08, "isotope": "2H", "quadrupole_coupling_size_MHz": 0.196, "highest_NQR_line_MHz": 0.151}, "Cl1": {"Vzz_1e21_V_per_m2": 19.7, "asymmetry": 0.02, "Vzz_axis": "towards a neighbouring Si", "isotope": "35Cl", "quadrupole_coupling_size_MHz": 39.0, "highest_NQR_line_MHz": 19.5}, "Cl2": {"Vzz_1e21_V_per_m2": 19.7, "asymmetry": 0.04, "Vzz_axis": "towards a neighbouring Si", "isotope": "35Cl", "quadrupole_coupling_size_MHz": 38.8, "highest_NQR_line_MHz": 19.4}, "Cl3": {"Vzz_1e21_V_per_m2": 37.7, "asymmetry": 0.18, "Vzz_axis": "towards a neighbouring C", "isotope": "35Cl", "quadrupole_coupling_size_MHz": 74.5, "highest_NQR_line_MHz": 37.5}, "Cl4": {"Vzz_1e21_V_per_m2": 36.2, "asymmetry": 0.19, "Vzz_axis": "towards a neighbouring C", "isotope": "35Cl", "quadrupole_coupling_size_MHz": 71.5, "highest_NQR_line_MHz": 36.0}, "Cl5": {"Vzz_1e21_V_per_m2": 19.3, "asymmetry": 0.05, "Vzz_axis": "towards a neighbouring Si", "isotope": "35Cl", "quadrupole_coupling_size_MHz": 38.2, "highest_NQR_line_MHz": 19.1}, "Cl6": {"Vzz_1e21_V_per_m2": 19.5, "asymmetry": 0.01, "Vzz_axis": "towards a neighbouring Si", "isotope": "35Cl", "quadrupole_coupling_size_MHz": 38.5, "highest_NQR_line_MHz": 19.2}, "Cl7": {"Vzz_1e21_V_per_m2": 19.8, "asymmetry": 0.05, "Vzz_axis": "towards a neighbouring Si", "isotope": "35Cl", "quadrupole_coupling_size_MHz": 39.2, "highest_NQR_line_MHz": 19.6}, "Cl8": {"Vzz_1e21_V_per_m2": 19.7, "asymmetry": 0.07, "Vzz_axis": "towards a neighbouring Si", "isotope": "35Cl", "quadrupole_coupling_size_MHz": 38.9, "highest_NQR_line_MHz": 19.5}, "Cl9": {"Vzz_1e21_V_per_m2": 37.7, "asymmetry": 0.19, "Vzz_axis": "towards a neighbouring C", "isotope": "35Cl", "quadrupole_coupling_size_MHz": 74.4, "highest_NQR_line_MHz": 37.4}, "Cl10": {"Vzz_1e21_V_per_m2": 37.7, "asymmetry": 0.19, "Vzz_axis": "towards a neighbouring C", "isotope": "35Cl", "quadrupole_coupling_size_MHz": 74.4, "highest_NQR_line_MHz": 37.4}, "Cl11": {"Vzz_1e21_V_per_m2": 37.8, "asymmetry": 0.17, "Vzz_axis": "towards a neighbouring C", "isotope": "35Cl", "quadrupole_coupling_size_MHz": 74.7, "highest_NQR_line_MHz": 37.6}, "Cl12": {"Vzz_1e21_V_per_m2": 36.3, "asymmetry": 0.16, "Vzz_axis": "towards a neighbouring C", "isotope": "35Cl", "quadrupole_coupling_size_MHz": 71.7, "highest_NQR_line_MHz": 36.0}, "Cl13": {"Vzz_1e21_V_per_m2": 36.6, "asymmetry": 0.15, "Vzz_axis": "towards a neighbouring C", "isotope": "35Cl", "quadrupole_coupling_size_MHz": 72.3, "highest_NQR_line_MHz": 36.3}, "Cl14": {"Vzz_1e21_V_per_m2": 36.7, "asymmetry": 0.18, "Vzz_axis": "towards a neighbouring C", "isotope": "35Cl", "quadrupole_coupling_size_MHz": 72.5, "highest_NQR_line_MHz": 36.4}}}, "ground_state": {"method": "r²SCAN+rVV10", "program": "dft", "energy_above_hull_meV_per_atom": 230, "magnetic_order": "none"}, "notes_on_the_results": {"notes": ["By Löwdin's projections, Cl10's p orbital along the axis of Vzz holds 1.24 electrons, and the two across it 1.93 each on average; Cl11's p orbital along the axis of Vzz holds 1.24 electrons, and the two across it 1.93 each on average; Cl3's p orbital along the axis of Vzz holds 1.24 electrons, and the two across it 1.92 each on average. These counts move charge from anions to cations, so they compare only between sites with like neighbours, and to about 0.03 electron. In our tests such counts followed large changes of a gradient, but not always those of about 10%.", "Where the asymmetry is near 1, Vzz's sign and axis say little."]}, "run_times": {"this_property": ["r²SCAN+rVV10 single point with electric field gradients (76 atoms, 36 k-points): 60 s on 16 vCPUs (Intel Xeon).", "r²SCAN+rVV10 single point (76 atoms, 36 k-points): 99 s on 16 vCPUs (Intel Xeon).", "Together these used 42 vCPU-minutes."]}}